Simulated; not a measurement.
{"formula": "WTeSe3I", "space_group": "P-1", "property": "Bader charges", "method": {"name": "r²SCAN+rVV10, with Bader's analysis of the density", "program": "our DFT code", "known_error": "In our tests on over 100 crystals, our DFT code's and VASP's mean charges of an element differed by 0.01 e in the median, and by about 0.3 e at most, in perchlorates, where our DFT code's match a calculation with all the electrons."}, "notes": ["Sites are numbered by element in the order of the structure's list, and are given only where an element's atoms differ by 0.05 e or more.", "A Bader charge is not an oxidation state: in a salt it's usually smaller, and in an alloy it also counts how the atoms share the space.", "Our own script averages the atoms' charges, and gives any maximum of the density on a bond between two like atoms of a non-metal or metalloid to those atoms.", "The values leave out spin–orbit coupling.", "The remaining notes are on the crystal's structure and ground state.", "Without spin–orbit coupling, a narrow gap in r²SCAN+rVV10 of a compound of Sb, Te, Hg or Tl can be too wide as well as too narrow."], "values": {"mean_charges_e": {"W": 1.22, "Te": 0.18, "Se": -0.34, "I": -0.38}, "charges_of_unlike_sites_e": {"Se1": -0.35, "Se2": -0.2, "Se3": -0.47}, "mean_basin_volumes_Å3": {"W": 13.9, "Te": 33.1, "Se": 26.8, "I": 42.1}}, "structure": {"cell": {"a": 6.498, "b": 7.234, "c": 8.454, "alpha": 112.52, "beta": 103.14, "gamma": 101.26}, "sites": [["W", "2i", 0.2182, 0.0005, 0.4993], ["Te", "2i", 0.3884, 0.8815, 0.2053], ["Se", "2i", 0.0134, 0.8351, 0.6612], ["Se", "2i", 0.122, 0.3289, 0.6731], ["Se", "2i", 0.4542, 0.7494, 0.5334], ["I", "2i", 0.2411, 0.3672, 0.0564]], "relaxed_in": "r²SCAN+rVV10", "starting_structure": "a calculated one from the Open Quantum Materials Database"}, "ground_state": {"method": "r²SCAN+rVV10", "program": "our DFT code", "energy_above_hull_meV_per_atom": 47, "magnetic_order": "none"}, "run_times": {"this_property": ["Our DFT code, r²SCAN+rVV10 single point with Bader charges (12 atoms, 120 k-points): 39 s on 16 vCPUs (Intel Xeon)."]}}